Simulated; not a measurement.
{"formula": "La3Fe2N6", "space_group": "I4/mmm", "property": "band gap", "method": {"name": "HSE06, without phonons or spin–orbit coupling", "program": "dft", "known_error": "In our tests HSE06 left no gap in two magnets that are measured to have one of about 1 eV or more."}, "notes": ["The calculation keeps the crystal's symmetry, so it could miss a gap that needs orbitals or charges to order, or atoms to pair.", "The remaining notes are on the crystal's structure and ground state.", "r²SCAN can give a metal moments that are too large, or that the real one lacks, and can choose the wrong order."], "caution": "The crystal's structure or ground state is in some doubt; see the notes after the results.", "values": {"band_gap_eV": 0.0}, "structure": {"cell": {"a": 3.852, "c": 19.948}, "sites": [["La", "2a", 0, 0, 0], ["La", "4e", 0, 0, 0.1786], ["Fe", "4e", 0, 0, 0.3969], ["N", "4e", 0, 0, 0.3058], ["N", "8g", 0, 0.5, 0.0874]], "relaxed_in": "r²SCAN", "starting_structure": "a calculated one from the Open Quantum Materials Database"}, "ground_state": {"method": "r²SCAN", "program": "dft", "energy_above_hull_meV_per_atom": 109, "band_gap_eV": 0.0, "magnetic_order": "antiferromagnetic"}, "notes_on_the_results": {"notes": ["The remaining notes are on the crystal's structure and ground state.", "In its magnetic order, a distortion strains the crystal by up to 0.8% and shifts atoms by up to 0.02 Å, which is averaged out in the structure that is given."]}, "run_times": {"this_property": ["HSE06 single point with band energies (22 atoms, 64 k-points, bands at 10 k-points, spin-polarised): 3.9 min on 16 vCPUs (Intel Xeon).", "HSE06 single point with band energies (22 atoms, 64 k-points, bands at 10 k-points, spin-polarised): 1.7 min on 32 vCPUs (Intel Xeon).", "PBEsol+U single point, 6 runs (22 atoms, 10 k-points, spin-polarised): 7 to 15 s each on 4 vCPUs (Intel Xeon), summing to 70 s.", "PBEsol+U search for the lowest filling of the orbitals (22 atoms, 10 k-points, spin-polarised, light settings): 1.9 min on 4 vCPUs (Intel Xeon).", "Together these used 2.1 vCPU-hours."]}}